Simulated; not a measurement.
{"formula": "CsNaPaS3", "space_group": "P2_1/m", "property": "effective masses", "method": {"name": "r²SCAN+rVV10 without spin–orbit coupling or phonons, as the bare bands' conductivity masses, averaged over each edge's carriers at 300 K", "program": "The DFT code and BoltzTraP2 26.3.1"}, "notes": ["A carrier's mass is the harmonic mean over directions.", "The distance to the next band is the least at one k-point, among the states within 0.1 eV of the edge.", "A density-of-states mass is that of one band with both spins which would hold as many carriers.", "The moments are held in their order, which a real crystal may have lost at 300 K. Another order, even of nearly the same energy, can halve or double a heavy mass.", "Values are capped at 50 mₑ. A heavier mass is only rough, and the interpolation's noise can make it far too light.", "In reality an actinide's 5f bands are much changed by spin–orbit coupling and by correlation, which are left out, so the figures for any edge that is made of them are only a rough guide.", "Coordinates of k are in the reciprocal axes of the conventional cell.", "The remaining notes are on the crystal's structure and ground state.", "Few compounds of Pa have been made, so a missing competing phase is likelier than usual.", "A partly filled 5f shell has several states in r²SCAN, and a calculation can end in one that is up to 0.1 eV per atom above the lowest, with another gap and another ranking of the magnetic orders.", "r²SCAN puts the filled 5f levels of protactinium too high and the empty ones too low, so the real gap may be much wider than r²SCAN's.", "With spin–orbit coupling a gap in r²SCAN+rVV10 is usually too narrow, so it needn't be nearer the real one than the gap without.", "r²SCAN+rVV10 can choose the wrong magnetic order, or give one to a crystal that really has none."], "caution": "Some of these results are doubtful; see the notes after them.", "values": {"electron_mass_mₑ": 9.9, "electron_masses_by_direction_mₑ": {"along b": 5.8, "along a": 9.0, "normal to the ab plane": "over 50"}, "electron_density_of_states_mass_mₑ": 5.9, "effective_density_of_conduction_states_at_300_K_per_cm3": 3.6e+20, "conduction_bottom_at": "near k = (0.5, 0.44, −0.49)", "distance_to_the_next_conduction_band_of_its_spin_eV": 0.0, "distance_to_the_conduction_bottom_of_the_other_spin_eV": 0.34, "hole_mass_mₑ": 18, "hole_masses_by_direction_mₑ": {"along b": 6.2, "along a": "over 50", "normal to the ab plane": "over 50"}, "hole_density_of_states_mass_mₑ": 12, "effective_density_of_valence_states_at_300_K_per_cm3": 1e+21, "valence_top_at": "near k = (0.5, 0.39, 0)", "distance_to_the_next_valence_band_of_its_spin_eV": 0.0, "distance_to_the_valence_top_of_the_other_spin_eV": 2.21}, "structure": {"cell": {"a": 8.482, "b": 4.201, "c": 10.803, "beta": 104.59}, "sites": [["Cs", "2e", 0.1139, 0.25, 0.168], ["Na", "2e", 0.8283, 0.25, 0.4593], ["Pa", "2e", 0.3852, 0.25, 0.8274], ["S", "2e", 0.0864, 0.25, 0.6774], ["S", "2e", 0.5192, 0.25, 0.2961], ["S", "2e", 0.6857, 0.25, 0.0174]], "relaxed_in": "r²SCAN+rVV10", "starting_structure": "a calculated one from the Alexandria database"}, "ground_state": {"method": "r²SCAN+rVV10", "program": "dft", "energy_above_hull_meV_per_atom": 70, "magnetic_order": "ferromagnetic", "kind_of_order_is_decided_in_this_method": false}, "notes_on_the_results": {"notes": ["Electrons, whose edge lies at a point near k = (0.5, 0.44, −0.49): 5.76 mₑ along b, 9.04 along a and 56 normal to the ab plane, with a harmonic mean of 9.93. Their density-of-states mass, that of one band with both spins which would hold as many carriers as all their valleys do, is 5.94 mₑ. At the edge's own wavevector, the next band of its spin lies 0.02 eV higher. Among the states within 0.1 eV of the edge, that vertical distance falls to zero. The other spin's edge lies about 0.34 eV higher.", "The valence band comes within 0.02 eV of its top at a point near k = (0.5, 0.44, −0.49) too.", "Holes, whose edge lies at a point near k = (0.5, 0.39, 0): 6.19 mₑ along b, 210 along a and over 1500 normal to the ab plane, with a harmonic mean of 18.0. Their band comes within 0.02 eV of that edge at a point near k = (0.5, 0.44, −0.49), where the gap counts as direct. Their density-of-states mass, that of one band with both spins which would hold as many carriers as all their valleys do, is 11.7 mₑ. At the edge's own wavevector, the next band of its spin lies 0.08 eV lower. Among the states within 0.1 eV of the edge, that vertical distance falls to zero. The other spin's edge lies about 2.21 eV lower.", "HSE06 puts the conduction bottom at Γ, so the electrons' masses may differ from these.", "HSE06 puts the valence top near k = (0.5, 0.39, −0.18), so the holes' masses may differ from these.", "The gap of these bands, 0.56 eV, is well under HSE06's, 2.10, so their edges may be other states than the real ones, or have other shapes.", "The remaining notes are on the crystal's structure and ground state.", "The ground state's moments on protactinium are the spins alone, without the orbital moments that spin–orbit coupling brings. The real moments on protactinium, and their order, may be quite different, or they may vanish.", "The magnetic order is undecided, since the lowest states are too close to rank with confidence."], "on_the_method": {"known_error": "We have no test on magnets or on bands as narrow as its electrons' and holes', whose masses depend strongly on the functional, and whose real carriers often hop as small polarons."}}, "run_times": {"this_property": ["r²SCAN+rVV10 single point with band energies, 6 runs (12 atoms, 192 k-points, spin-polarised): from 34 s (bands at 44 k-points) to 98 s (bands at 320 k-points) on 16 vCPUs (Intel Xeon), summing to 6.8 min.", "BoltzTraP2, band interpolation and Boltzmann transport (12 atoms, 10 bands, 448 irreducible k-points): 6 s on 4 vCPUs (AMD EPYC).", "Together these used 1.8 vCPU-hours."]}}